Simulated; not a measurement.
{"formula": "C8H12O4", "space_group": "P-1", "property": "refractive index and optical absorption", "method": {"name": "r²SCAN+rVV10 by independent particles, moved to HSE06's gap, without excitons, local fields, phonons or spin–orbit coupling", "program": "dft", "known_error": "In our tests on three crystals of molecules or rare-gas atoms the refractive index was 6 to 9% too high, partly because their relaxed cells are denser than the measured ones."}, "notes": ["Local fields, which are strong in a molecule or a molecular ion, would lower the index most along its bonds, and can halve the birefringence, though they hardly changed a carbonate's.", "The onsets rest on HSE06's gap, which is too narrow in such crystals, and leave out excitons, which lower a real edge and so take back much of that error, or reverse it. In our two tests, that gap lay 0.3 and 0.4 eV above the measured edge of absorption.", "Coordinates of k are in the reciprocal axes of the conventional cell.", "The remaining notes are on the crystal's structure and ground state.", "In a crystal of molecules, the gap in r²SCAN+rVV10 was typically 35 to 45% narrower than by G₀W₀ in our tests."], "structure": {"cell": {"a": 5.811, "b": 7.289, "c": 9.81, "alpha": 83.95, "beta": 77.49, "gamma": 73.97}, "sites": [["C", "2i", 0.0841, 0.3719, 0.2115], ["C", "2i", 0.1063, 0.6605, 0.8589], ["C", "2i", 0.1829, 0.8787, 0.2153], ["C", "2i", 0.1959, 0.0572, 0.1182], ["C", "2i", 0.29, 0.1882, 0.1955], ["C", "2i", 0.3475, 0.0727, 0.33], ["C", "2i", 0.387, 0.8654, 0.2957], ["C", "2i", 0.391, 0.722, 0.4188], ["H", "2i", -0.0001, 0.5934, 0.6801], ["H", "2i", 0.141, 0.4968, 0.1599], ["H", "2i", 0.1597, 0.1244, 0.7347], ["H", "2i", 0.1938, 0.1081, 0.4179], ["H", "2i", 0.2226, 0.7515, 0.1549], ["H", "2i", 0.2309, 0.768, 0.5011], ["H", "2i", 0.3069, 0.0205, 0.0158], ["H", "2i", 0.3541, 0.3159, 0.8281], ["H", "2i", 0.3951, 0.5822, 0.386], ["H", "2i", 0.4547, 0.2181, 0.1311], ["H", "2i", 0.5082, 0.0938, 0.3599], ["H", "2i", 0.4452, 0.2924, 0.5393], ["O", "2i", 0.0418, 0.8349, 0.9074], ["O", "2i", 0.0403, 0.0964, 0.6885], ["O", "2i", 0.2975, 0.5478, 0.876], ["O", "2i", 0.3847, 0.1828, 0.8031]], "relaxed_in": "r²SCAN+rVV10", "starting_structure": "a measured one from the Crystallography Open Database"}, "values": {"refractive_index_at_long_wavelengths": 1.58, "electronic_permittivity": 2.5, "refractive_index_at_589_nm": 1.59, "refractive_index_at_589_nm_by_polarisation": {"at 37° from c": 1.55, "at 37° from a": 1.59, "at 48° from b": 1.65}, "birefringence_at_long_wavelengths": 0.096, "birefringence_at_589_nm": 0.101, "abbe_number": 71, "onset_of_direct_absorption_at_1_per_μm_eV": 6.22, "onset_above_band_gap_eV": 0.06, "onset_of_direct_absorption_at_10_per_μm_eV": 7.61, "direct_absorption_at_589_nm_per_μm": 0, "efficiency_of_an_ideal_solar_cell_0.5_μm_thick_by_direct_absorption_percent": 0.0}, "ground_state": {"method": "r²SCAN+rVV10", "program": "dft", "energy_above_hull_meV_per_atom": 156, "magnetic_order": "none"}, "notes_on_the_results": {"notes": ["Every transition is moved up by 1.30 eV, which makes the least direct gap 6.17 eV, as in HSE06. That is also its band gap, to within 0.02 eV.", "The transition across r²SCAN+rVV10's least direct gap, at the zone-boundary point k = (0.5, 0.5, 0), is forbidden or nearly so: its Kane energy 2|p|²/m is under 0.01 eV. No transition at that point up to 3.0 eV higher has a mean Kane energy of 1 eV.", "Some polarisation reaches 1 per μm at 6.19 eV, and at 7.28 eV all of them do, a spread of 1.09 eV. The first polarisation lies at 50° from b and the last at 35° from c, 66° apart. In between, the strongest absorption falls back to 1.4 per μm, at 7.02 eV.", "Up to 13 eV, the mean ε₂, smoothed by 0.1 eV, has peaks of 0.27 at 6.4 eV and 0.99 at 8.0 eV.", "The remaining notes are on the crystal's structure and ground state.", "Its volume ends 7% smaller than in the measured structure from which it began. The calculation leaves out thermal and zero-point expansion."]}, "run_times": {"this_property": ["HSE06 single point with band energies (48 atoms, 18 k-points, bands at 7 k-points): 28 s on 16 vCPUs (Intel Xeon).", "r²SCAN+rVV10 single point with independent-particle optics (48 atoms, 48 k-points, 24-point k-mesh for the optics, 172 bands, k·p interpolation between the k-points): 40 s on 16 vCPUs (Intel Xeon).", "r²SCAN+rVV10 single point with independent-particle optics (48 atoms, 48 k-points, 1 k-point for the optics, 73 empty bands): 31 s on 16 vCPUs (Intel Xeon).", "Together these used 26 vCPU-minutes."]}}